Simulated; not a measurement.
{"formula": "CaCu3Rh4O12", "space_group": "Im-3", "property": "magnetic ground state among collinear orders", "method": {"name": "r²SCAN", "program": "dft", "known_error": "On oxides and halides that come out as metals without a U in our tests, it told rightly whether a magnet has a net moment or is an antiferromagnet in 25 of 44, and gave moments to 32 of 38 that have no magnetic order. Its competing phases and elements may have used one too. Put on one zero, their energies agreed within 0.13 meV per atom in nine of ten, but about one magnetic run in fifty ended in another state."}, "notes": ["The moments are spins alone, and a site's is that within a sphere whose radius is about 0.4 of its atom's shortest bond.", "The measured crystal that matches it was made under high pressure, and may be only metastable at normal pressure.", "r²SCAN binds monovalent Cu in oxides too weakly against divalent Cu and the metal, by about 0.1 eV for each Cu atom in our test against measurement. So it makes Cu₂O unstable against CuO and Cu, though the real one is stable.", "Without a U, r²SCAN can turn an insulating oxide or halide with moments into a metal.", "r²SCAN can give a metal moments that are too large, or that the real one lacks, and can choose the wrong order."], "caution": "Some of these results are doubtful; see the notes after them.", "structure": {"cell": {"a": 7.387}, "sites": [["Ca", "2a", 0, 0, 0], ["Cu", "6b", 0, 0.5, 0.5], ["Rh", "8c", 0.25, 0.25, 0.25], ["O", "24g", 0, 0.1672, 0.3108]], "relaxed_in": "r²SCAN", "starting_structure": "a measured one from the Crystallography Open Database"}, "values": {"magnetic_order": "ferromagnetic", "kind_of_order_is_decided_in_this_method": true, "net_moment_μB_per_formula_unit": 1.0, "magnetisation_T": 0.058, "site_moments_μB": {"Cu": -0.07, "Rh": 0.16, "O": 0.03}, "spin_polarisation_at_fermi_level_percent": -98, "whole_band_gap_of_the_insulating_spin_eV": 0.31, "list_of_orders": [{"order": "parallel spins", "energy_meV_per_magnetic_atom": 0}, {"order": "spins opposed in all of the Rh–Rh pairs at 6.40 Å (0.2 μB on only 1/4 of the Rh)", "energy_meV_per_magnetic_atom": 5.7}, {"order": "no moments", "energy_meV_per_magnetic_atom": 10.5}]}, "ground_state": {"method": "r²SCAN", "program": "dft", "energy_above_hull_meV_per_atom": 9}, "notes_on_the_results": {"notes": ["By their coarse meshes of k-points, the list's energies can be several meV off.", "The polarisation is averaged over about 0.1 eV, and is negative since it favours the minority spin.", "This is the lowest state found from 17 collinear starts. The list's distances and energies, per Rh, are from rougher runs with fewer k-points, on the structure relaxed from parallel spins. With the full k-points, and relaxed only where that promised a gain, the best other state lies 5.2 meV per Rh higher.", "The Rh ions lie on a symmetry axis and, by a rough count from the net moment, may have their d level partly filled. Uniform strains that split it led to no clearly lower state, but no run started from a Jahn–Teller distortion that alternates from ion to ion. So r²SCAN could have missed a gap that needs such a distortion, or an order of the orbitals or charges.", "It is a half-metal, with its gap in the majority spin."]}}